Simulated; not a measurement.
{"formula": "YMnFeGe2", "space_group": "I-4m2", "property": "magnetic ground state among collinear orders", "method": {"name": "r²SCAN", "program": "dft", "known_error": "On metals of V to Ni other than oxides and halides in our tests, it told rightly whether a magnet has a net moment or is an antiferromagnet in 82 of 96, made strong magnets' net moments 14% too large on average, and gave moments to 13 of 22 that have no magnetic order. Its competing phases and elements may have used any of our builds. Put on one zero, their energies agreed within 0.13 meV per atom in nine of ten, but about one magnetic run in fifty ended in another state."}, "notes": ["The moments are spins alone, and a site's is that within a sphere whose radius is about 0.4 of its atom's shortest bond.", "r²SCAN puts the magnetic metals Cr, Fe and Co too low in energy beside many of their compounds, so one that has been made can seem unstable, most of all where that element is among its competing phases.", "Plain r²SCAN's moments in the antiferromagnetic metals that we tested were about right where the measured ones are large, but 1 to 2 μB too high where those are about 2 μB or less. Plain r²SCAN also gives moments, small or large, to many metals that have no magnetic order."], "caution": "Some of these results are doubtful; see the notes after them.", "structure": {"cell": {"a": 3.988, "c": 10.814}, "sites": [["Y", "2a", 0, 0, 0], ["Mn", "2c", 0, 0.5, 0.25], ["Fe", "2d", 0, 0.5, 0.75], ["Ge", "4e", 0, 0, 0.3839]], "relaxed_in": "r²SCAN", "starting_structure": "a calculated one from the Alexandria database"}, "values": {"magnetic_order": "antiferromagnetic", "kind_of_order_is_decided_in_this_method": true, "net_moment_μB_per_formula_unit": 0.0, "site_moments_μB": {"Mn": [3.32, -3.32], "Fe": [2.61, -2.61], "Ge": [0.04, -0.04, 0.0]}, "list_of_orders": [{"order": "parallel spins", "energy_meV_per_magnetic_atom": 0}, {"order": "the ground state's order (spins opposed in half of the Fe–Mn pairs at 2.81 Å, half of the Fe–Fe pairs at 3.98 Å and half of the Fe–Mn pairs at 5.48 Å)", "energy_meV_per_magnetic_atom": 8.1}, {"order": "spins opposed in none of the Fe–Mn pairs at 2.81 Å, none of the Fe–Fe pairs at 3.98 Å and all of the Fe–Mn pairs at 5.48 Å", "energy_meV_per_magnetic_atom": 11.3}, {"order": "spins opposed in all of the Fe–Mn pairs at 2.81 Å, none of the Fe–Fe pairs at 3.98 Å and none of the Fe–Mn pairs at 5.48 Å", "energy_meV_per_magnetic_atom": 82}, {"order": "Fe opposed to Mn (spins opposed in all of the Fe–Mn pairs at 2.81 Å, none of the Fe–Fe pairs at 3.98 Å and all of the Fe–Mn pairs at 5.48 Å)", "energy_meV_per_magnetic_atom": 134}]}, "ground_state": {"method": "r²SCAN", "program": "dft", "energy_above_hull_meV_per_atom": 9}, "notes_on_the_results": {"notes": ["By their coarse meshes of k-points, the list's energies can be several meV off.", "Spins are opposed in half of the Fe–Mn pairs at 2.82 Å and in half of the Fe–Fe pairs at 3.99 Å. The spins form (101) layers 1.9 Å apart, two up and two down.", "This is the lowest state found from 12 collinear starts. The list's distances and energies, per Mn or Fe atom, are from rougher runs with fewer k-points, on the structure relaxed from parallel spins. With the two compared states relaxed and with the full k-points, this state lies 14.9 meV per Mn or Fe atom below parallel spins. The list leaves out further states, from +29 up.", "In its magnetic order, a distortion strains the crystal by up to 1.2% and shifts atoms by up to 0.07 Å, which is averaged out in the structure that is given."]}}